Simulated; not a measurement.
{"formula": "Ca2MgIn2", "space_group": "C2/m", "property": "optical response and colour of a metal", "method": {"name": "r²SCAN", "program": "dft", "known_error": "In our tests on 21 metals, its reflectance near 633 nm missed the measured one by 4 percentage points in the median, but by 19 to 28 in copper, TiN and AuAl₂, and in an earlier test by 38 in VN."}, "notes": ["The spectrum is that of independent particles, without local fields or spin–orbit coupling. The free electrons' damping isn't calculated, but taken as 0.1 eV. The transitions between bands are smeared by 0.1 eV, and their lifetimes, which would smooth peaks and dips, are left out.", "A reflectance is a flat surface's at normal incidence, and the colour is that of its mirror reflection in daylight. They and ε are means over polarisations. The film is free-standing and has that mean ε, and the sunlight is AM1.5G. The sphere is far smaller than the wavelength, and a value for a range is a mean over photon energy. The dip is the lowest clear local minimum from 390 to 750 nm, and its place is only rough.", "The lowest plasmon is taken as the first energy at which ε₁ rises through zero with an ε₂ under 2, or under 5 if that zero is sharp. The strongest peak of energy loss can lie far higher. Over 8 eV ε₁ often grazes zero, so the plasmon can be many eV wide, and another zero could have counted. Its energy hasn't been tested against measurement."], "structure": {"cell": {"a": 11.908, "b": 4.854, "c": 11.259, "beta": 116.48}, "sites": [["Ca", "4i", 0.0056, 0, 0.3301], ["Ca", "4i", 0.1785, 0, 0.0975], ["Mg", "4i", 0.2789, 0, 0.6358], ["In", "4i", 0.3652, 0, 0.4184], ["In", "4i", 0.4785, 0, 0.1197]], "relaxed_in": "r²SCAN", "starting_structure": "a calculated one from the Alexandria database"}, "values": {"unscreened_plasma_energy_of_free_electrons_eV": 3.51, "least_unscreened_plasma_energy_over_polarisations_eV": 2.89, "polarisation_of_plasmon_and_onset": "in the direction in which the crystal conducts best", "lowest_plasmon_eV": 10.8, "interband_onset_eV": null, "reflectance_percent": {"450 nm": 49, "550 nm": 62, "633 nm": 65, "650 nm": 65}, "permittivity_at_633_nm": {"ε1": -9.7, "ε2": 15}, "dip_in_reflectance": {"wavelength_nm": 430, "reflectance_percent": 47}, "interband_ε2": {"0.5 eV": 56, "0.75 eV": 26, "1 eV": 21, "1.25 eV": 22, "1.5 eV": 31, "2 eV": 14, "3 eV": 8.6, "5 eV": 4.7}, "plasmonic_quality_−ε1/ε2_at_633_nm": 0.65, "colour_CIELAB": {"L*": 82, "a*": -2, "b*": 10, "C*": 11}, "sunlight_absorbed_by_an_opaque_piece_percent": 38, "daylight_through_a_10_nm_film_percent": 34, "width_of_hyperbolic_range_eV": 0.0, "absorption_of_a_small_sphere_in_water_um2_per_um3": {"400 to 700 nm": 26, "700 to 1350 nm": 5.0}, "mean_interband_ε2_from_800_to_2500_nm": 28}, "ground_state": {"method": "r²SCAN", "program": "dft", "energy_above_hull_meV_per_atom": 39, "magnetic_order": "none"}, "notes_on_the_results": {"notes": ["The free electrons' plasma energy is 3.51 eV (3.8 at 28° from c, 3.8 along b and 2.9 at 54° from a). The plasmon is given for light polarised in the direction in which the crystal conducts best. With the transitions between bands, the lowest plasmon lies at 10.80 eV, where that polarisation's ε₁ rises through zero and ε₂, with the free electrons' part, is 0.20.", "Up to 8 eV, the mean ε₂ of the transitions between bands has a local peak of 31 at 1.5 eV. For light polarised in the direction in which the crystal conducts best, the ε₂ of the transitions between bands is already over 1 at 0.3 eV, the lowest energy that is looked at, so no onset is given. A clear window, in which it stays under 1 just above the plasmon, is looked for only where the plasmon lies under 5 eV.", "At 633 nm, depending on the polarisation, the reflectance runs from 60 to 69%, a contrast of 9 points.", "The absorption of a small sphere of it in water has no strong, clear peak between 0.5 and 5 eV, but rises to 106 μm² per μm³ by 5 eV. The sphere's plasmon needs ε₁ near −3.5 and a small ε₂.", "From 0.79 eV to 1.51 eV, ε₁ is negative for one polarisation and positive for another. But to count as hyperbolic it has to be larger in size than ε₂ in both, and no such range is 0.05 eV wide. Within that stretch it comes nearest at 1.21 eV, where ε is −23 + 23i at 13° from c and 22 + 22i at 39° from a."]}, "run_times": {"this_property": ["r²SCAN single point with independent-particle optics (10 atoms, 240 k-points, 157 bands, k·p interpolation between the k-points): 68 s on 16 vCPUs (AMD EPYC)."]}}